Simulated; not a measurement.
{"formula": "Sc3Mg2Pt3", "space_group": "P6_3/mcm", "property": "orbital make-up of the electronic states", "method": {"name": "r²SCAN, with Löwdin's projections of the states", "program": "our DFT code", "known_error": "In our tests on 61 crystals, our DFT code and VASP agreed within 0.05 eV on a centre and 1 point on a share nine times in ten, but another choice of orbitals often changes a share by 10 to 60% of itself, and typically moves a centre by 0.1 eV, or by 0.3 for an early metal's d and 0.7 for a metal's p."}, "notes": ["Our DFT code projects the states on free atoms' orbitals, made orthogonal by Löwdin's method, and our own script averages over energy, so counts and shares are approximate.", "A shell's centre is the mean energy of the middle 80% of its filled states, over all its element's atoms, and its marks are the means around their 10% and 90% points. Its count includes its share of the bonds, so a formally empty shell has one too.", "Energies are from the Fermi level, and states are counted down to −12 eV, or −17 for Sc 3d. A shell may have gaps between its marks, so its centre is a mean and needn't be a level. Weight in a distant band can pull a mark far out, and the centre too.", "Densities of states are of both spins, and are converged to about 5%, except beside narrow peaks and in dips. Those at the Fermi level are averaged over about 0.1 eV, so beside a steep edge they take in its tail.", "The rest of the states lies in shells that aren't named, such as most elements' outer s, or in no orbital, as between the atoms. Most metals' empty p shells aren't projected on, so their neighbours' counts and shares take in part of that weight.", "The d shell of Sc is wide enough to take in part of the neighbours' states, so its weight in the filled states and at the Fermi level can be too high.", "These states are calculated without spin–orbit coupling, which would split Pt 5d."], "values": {"filled_shells": {"Sc 3d": {"electrons_per_atom": 1.8, "centre_eV": -2.38, "lower_mark_eV": -4.6, "upper_mark_eV": -0.2}, "Pt 5d": {"electrons_per_atom": 9.2, "centre_eV": -3.69, "lower_mark_eV": -4.6, "upper_mark_eV": -2.7}}, "states_at_the_fermi_level_per_eV_per_atom": 0.68, "mean_states_per_eV_per_atom_in_ranges_from_the_fermi_level": {"−1.5 to 0 eV": 0.45, "−0.3 to 0 eV": 0.56, "0 to 0.3 eV": 0.73, "0 to 1.5 eV": 0.59}, "shares_at_the_fermi_level_percent": {"Sc 3d": 54, "Pt 5d": 7, "the rest": 39}, "states_at_the_fermi_level_per_eV_per_atom_of_its_element": {"Sc 3d": 0.98, "Pt 5d": 0.13}}, "structure": {"cell": {"a": 7.992, "c": 5.47}, "sites": [["Sc", "6g", 0.2694, 0, 0.25], ["Mg", "4d", "1/3", "2/3", 0], ["Pt", "6g", 0.6173, 0, 0.25]], "relaxed_in": "r²SCAN", "starting_structure": "a calculated one from the Alexandria database"}, "ground_state": {"method": "r²SCAN", "program": "our DFT code", "energy_above_hull_meV_per_atom": 0, "magnetic_order": "none"}, "notes_on_the_results": {"notes": ["Within 1.5 eV of the Fermi level the density of states, per eV and atom and averaged over about 0.1 eV, is highest (1.02) at the upper end of that range. Within 1.5 eV of the Fermi level it is lowest (0.21) at +1.30 eV."]}, "run_times": {"this_property": ["Our DFT code, r²SCAN single point with density of states (16 atoms, 175 k-points, 1,200-point k-mesh for the density of states): 25 s on 16 vCPUs (AMD EPYC)."]}}